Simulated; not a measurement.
{"formula": "LiMnVO4", "space_group": "Cmcm", "property": "effective masses", "method": {"name": "r²SCAN+U without spin–orbit coupling or phonons, as the bare bands' conductivity masses, averaged over each edge's carriers at 300 K", "program": "The DFT code and BoltzTraP2 26.3.1"}, "notes": ["A carrier's mass is the harmonic mean over directions.", "The distance to the next band is the least at one k-point, among the states within 0.1 eV of the edge.", "The moments are held in their order, which a real crystal may have lost at 300 K. Another order, even of nearly the same energy, can halve or double a heavy mass.", "These masses can depend strongly on the U, and with the same U two codes differed by a quarter in one of our tests. Real carriers in such a crystal may hop as small polarons, which are left out.", "The remaining notes are on the crystal's structure and ground state.", "In our tests on oxides of divalent Mn or Ni, the gap in r²SCAN with a U was mostly too narrow, by up to 1.8 eV.", "r²SCAN+U can choose the wrong magnetic order, or give one to a crystal that really has none."], "caution": "Some of these results are doubtful; see the notes after them.", "structure": {"cell": {"a": 5.781, "b": 8.685, "c": 6.302}, "sites": [["Li", "4c", 0, 0.3383, 0.25], ["Mn", "4a", 0, 0, 0], ["V", "4c", 0, 0.6442, 0.25], ["O", "8f", 0, 0.2445, 0.5296], ["O", "8g", 0.2372, 0.5195, 0.25]], "relaxed_in": "r²SCAN+U (U = 1.7 eV on Mn and 1 eV on V)", "starting_structure": "a measured one from the Crystallography Open Database"}, "values": {"electron_mass_mₑ": 6.8, "electron_masses_by_direction_mₑ": {"along a": 3.3, "along b": 12, "along c": 18}, "electron_density_of_states_mass_mₑ": 7.6, "effective_density_of_conduction_states_at_300_K_per_cm3": 5.2e+20, "distance_to_the_next_conduction_band_of_its_spin_eV": 0.0, "hole_mass_mₑ": 7.0, "hole_masses_by_direction_mₑ": {"along b": 4.6, "along a": 8.3, "along c": 11}, "hole_density_of_states_mass_mₑ": 7.9, "effective_density_of_valence_states_at_300_K_per_cm3": 5.6e+20, "distance_to_the_next_valence_band_of_its_spin_eV": 0.0}, "ground_state": {"method": "r²SCAN+U", "program": "dft", "energy_above_hull_meV_per_atom": 0, "magnetic_order": "antiferromagnetic"}, "notes_on_the_results": {"notes": ["Two bands of one spin meet at the valence top.", "The magnetic cell is twice as large as the crystal's primitive cell. That folds the bands, so the next band can be the same one, brought from another wavevector."], "on_the_method": {"known_error": "We have no test on magnets or on bands as narrow as its electrons' and holes', whose masses depend strongly on the functional and the U, and whose real carriers often hop as small polarons."}}, "run_times": {"this_property": ["r²SCAN+U single point with band energies, 5 runs (28 atoms, 120 k-points, spin-polarised): from 20 s (bands at 26 k-points) to 74 s (bands at 320 k-points) on 16 vCPUs (AMD EPYC), summing to 4.4 min.", "BoltzTraP2, band interpolation and Boltzmann transport (28 atoms, 24 bands, 267 irreducible k-points): 8 s on 4 vCPUs (Intel Xeon).", "Together these used 70 vCPU-minutes."]}}